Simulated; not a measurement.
{"material": "amorphous Al₀.₉La₀.₁O₁.₅ on GaN", "family": "amorphous insulators on GaN and silicon carbide", "design": {"channel": "GaN", "host": "Al", "guest": "La", "share": 0.1, "nitrogen": 0}, "what": "one periodic stack of amorphous Al₀.₉La₀.₁O₁.₅ and GaN(0001), with two interfaces", "formula": "Al45Ga120La5H18N120O84", "method": "Quenched from the melt with the learned potential PET-MAD, and partly relaxed in r²SCAN with the channel's inner planes held. The barriers use this stack's line-up, HSE06 edges for the channel, and dielectric-dependent PBE0 edges for the vibrating glass. The channel is two mirrored halves, whose backs are capped with hydrogen and face each other across a gap.", "check_against_measurements": {"summary": "Barriers for holes were compared with 18 photoemission values from three groups, mostly of simple oxides on GaN. A change of insulator within one group's values was 0.63 eV off, against 1.03 eV for predicting no change, but among the metal oxides alone it was hardly better than predicting no change. Barriers for electrons failed the same check (1.6 eV off, no better than no change), and oxynitrides, the interface's own dipole and the other properties are unchecked.", "properties": {"barrier for holes": {"bar": "missed, with an error in a change of 0.63 eV, where 0.5 was allowed and predicting no change gives 1.03", "least_change_taken_as_resolved": "0.65 eV"}}, "failed": {"barrier for electrons": "an error in a change of 1.63 eV, against a bar of 0.50 and 1.60 for predicting no change"}}, "known_limit": "Against 12 measured cases on GaN and SiC, ten of this method's conduction edges were within about 0.8 eV, as often high as low. MgO's was about 3 eV too low, and that of an oxide of Al and Ti 1.5 eV too high. So a change in the barrier for electrons between insulators was no better than predicting none.", "caveats": ["By our own rule, a cell is partly crystallised if its cations' strongest Bragg peak is over half a perfect crystal's. Glassy ones have 0.15 to 0.4 of it, and some lie between.", "The hybrid's gaps of these glasses can miss those of real films by about 2 eV either way. Silica's is 9.9 eV against a measured 8.9 (Afanas'ev and Stesmans, 2000), and MgO's barriers on GaN are 2.3 eV for holes and 0.1 for electrons, against a measured 1.2 and 2.8 (Supardan and colleagues, 2019)."], "against_photoemission": "This very pair wasn't compared. In the check's Al₂O₃ on GaN, the insulator's conduction edge over the channel's valence edge is 0.13 eV above the median of 3 series of measurements (whose values span 0.8 eV), and the barrier for holes is within 0.1 eV of the median of 2 series of measurements (whose values span 0.8 eV). This design may miss by another amount.", "quench_ps": 13.8, "partly_crystallised": false, "strongest_bragg_peak_of_the_cations": 0.173, "barriers_ev": {"electrons": 2.543, "holes": 1.368}, "r2scan_gap_at_one_k_point_ev": 1.874, "largest_force_left_ev_angstrom": 0.053, "structure_from_learned_potential": {"lattice_angstrom": [[9.567, 5.524, 0.0], [-9.567, 5.524, 0.0], [0.0, 0.0, 45.934]], "sites_fractional": [["Ga", 0.0005, 0.5059, 0.6093], ["Ga", 0.1679, 0.8381, 0.6095], ["Ga", 0.9956, 0.9995, 0.6125], ["Ga", 0.1705, 0.3409, 0.612], ["Ga", 0.3345, 0.6759, 0.6062], ["Ga", 0.3265, 0.166, 0.6114], ["Ga", 0.5028, 0.5037, 0.6073], ["Ga", 0.6688, 0.8379, 0.6107], ["Ga", 0.5081, 0.0091, 0.6122], ["Ga", 0.6655, 0.3393, 0.6117], ["Ga", 0.8303, 0.6705, 0.6112], ["Ga", 0.8382, 0.1713, 0.6084], ["N", 0.166, 0.6729, 0.5952], ["N", 0.3381, 0.0038, 0.5978], ["N", 0.161, 0.1694, 0.5978], ["N", 0.3349, 0.5058, 0.596], ["N", 0.5047, 0.8427, 0.5968], ["N", 0.4956, 0.3312, 0.5969], ["N", 0.6666, 0.6725, 0.5954], ["N", 0.8352, 0.002, 0.596], ["N", 0.6708, 0.1757, 0.597], ["N", 0.8315, 0.5035, 0.5973], ["N", 0.0, 0.8356, 0.5973], ["N", 0.0051, 0.3407, 0.5968], ["Ga", 0.1659, 0.6676, 0.5532], ["Ga", 0.3348, 0.0007, 0.5547], ["Ga", 0.1653, 0.1668, 0.5549], ["Ga", 0.333, 0.4998, 0.5536], ["Ga", 0.5021, 0.8359, 0.554], ["Ga", 0.4994, 0.3321, 0.5542], ["Ga", 0.6673, 0.6681, 0.5535], ["Ga", 0.8341, 0.9998, 0.554], ["Ga", 0.667, 0.1681, 0.5544], ["Ga", 0.8326, 0.5003, 0.5544], ["Ga", 0.9997, 0.8339, 0.5545], ["Ga", 0.0014, 0.3344, 0.5542], ["N", 0.0, 0.5, 0.5403], ["N", 0.1667, 0.8333, 0.5403], ["N", 0.0, 0.0, 0.5403], ["N", 0.1667, 0.3333, 0.5403], ["N", 0.3333, 0.6667, 0.5403], ["N", 0.3333, 0.1667, 0.5403], ["N", 0.5, 0.5, 0.5403], ["N", 0.6667, 0.8333, 0.5403], ["N", 0.5, 0.0, 0.5403], ["N", 0.6667, 0.3333, 0.5403], ["N", 0.8333, 0.6667, 0.5403], ["N", 0.8333, 0.1667, 0.5403], ["Ga", 0.0, 0.5, 0.4977], ["Ga", 0.1667, 0.8333, 0.4977], ["Ga", 0.0, 0.0, 0.4977], ["Ga", 0.1667, 0.3333, 0.4977], ["Ga", 0.3333, 0.6667, 0.4977], ["Ga", 0.3333, 0.1667, 0.4977], ["Ga", 0.5, 0.5, 0.4977], ["Ga", 0.6667, 0.8333, 0.4977], ["Ga", 0.5, 0.0, 0.4977], ["Ga", 0.6667, 0.3333, 0.4977], ["Ga", 0.8333, 0.6667, 0.4977], ["Ga", 0.8333, 0.1667, 0.4977], ["N", 0.1667, 0.6667, 0.4838], ["N", 0.3333, 1.0, 0.4838], ["N", 0.1667, 0.1667, 0.4838], ["N", 0.3333, 0.5, 0.4838], ["N", 0.5, 0.8333, 0.4838], ["N", 0.5, 0.3333, 0.4838], ["N", 0.6667, 0.6667, 0.4838], ["N", 0.8333, 1.0, 0.4838], ["N", 0.6667, 0.1667, 0.4838], ["N", 0.8333, 0.5, 0.4838], ["N", 0.0, 0.8333, 0.4838], ["N", 1.0, 0.3333, 0.4838], ["Ga", 0.1667, 0.6667, 0.4412], ["Ga", 0.3333, 1.0, 0.4412], ["Ga", 0.1667, 0.1667, 0.4412], ["Ga", 0.3333, 0.5, 0.4412], ["Ga", 0.5, 0.8333, 0.4412], ["Ga", 0.5, 0.3333, 0.4412], ["Ga", 0.6667, 0.6667, 0.4412], ["Ga", 0.8333, 1.0, 0.4412], ["Ga", 0.6667, 0.1667, 0.4412], ["Ga", 0.8333, 0.5, 0.4412], ["Ga", 0.0, 0.8333, 0.4412], ["Ga", 1.0, 0.3333, 0.4412], ["N", 0.0, 0.5, 0.4273], ["N", 0.1667, 0.8333, 0.4273], ["N", 0.0, 0.0, 0.4273], ["N", 0.1667, 0.3333, 0.4273], ["N", 0.3333, 0.6667, 0.4273], ["N", 0.3333, 0.1667, 0.4273], ["N", 0.5, 0.5, 0.4273], ["N", 0.6667, 0.8333, 0.4273], ["N", 0.5, 0.0, 0.4273], ["N", 0.6667, 0.3333, 0.4273], ["N", 0.8333, 0.6667, 0.4273], ["N", 0.8333, 0.1667, 0.4273], ["Ga", 0.0, 0.5, 0.3847], ["Ga", 0.1667, 0.8333, 0.3847], ["Ga", 0.0, 0.0, 0.3847], ["Ga", 0.1667, 0.3333, 0.3847], ["Ga", 0.3333, 0.6667, 0.3847], ["Ga", 0.3333, 0.1667, 0.3847], ["Ga", 0.5, 0.5, 0.3847], ["Ga", 0.6667, 0.8333, 0.3847], ["Ga", 0.5, 0.0, 0.3847], ["Ga", 0.6667, 0.3333, 0.3847], ["Ga", 0.8333, 0.6667, 0.3847], ["Ga", 0.8333, 0.1667, 0.3847], ["N", 0.1667, 0.6667, 0.3707], ["N", 0.3333, 1.0, 0.3707], ["N", 0.1667, 0.1667, 0.3707], ["N", 0.3333, 0.5, 0.3707], ["N", 0.5, 0.8333, 0.3707], ["N", 0.5, 0.3333, 0.3707], ["N", 0.6667, 0.6667, 0.3707], ["N", 0.8333, 1.0, 0.3707], ["N", 0.6667, 0.1667, 0.3707], ["N", 0.8333, 0.5, 0.3707], ["N", 0.0, 0.8333, 0.3707], ["N", 1.0, 0.3333, 0.3707], ["H", 0.3333, 1.0, 0.3485], ["H", 0.1667, 0.1667, 0.3485], ["H", 0.3333, 0.5, 0.3485], ["H", 0.5, 0.8333, 0.3485], ["H", 0.6667, 0.6667, 0.3485], ["H", 0.6667, 0.1667, 0.3485], ["H", 0.8333, 0.5, 0.3485], ["H", 0.0, 0.8333, 0.3485], ["H", 1.0, 0.3333, 0.3485], ["Ga", 0.0093, 0.4961, 0.0015], ["Ga", 0.1714, 0.8342, 0.002], ["Ga", 0.9998, 0.9946, 0.0017], ["Ga", 0.1718, 0.3327, 0.9978], ["Ga", 0.3439, 0.6646, 0.9992], ["Ga", 0.343, 0.1647, 0.9998], ["Ga", 0.5078, 0.4995, 0.9989], ["Ga", 0.6715, 0.8335, 0.0024], ["Ga", 0.5034, 0.9921, 0.001], ["Ga", 0.6729, 0.3315, 0.9998], ["Ga", 0.8385, 0.6605, 0.002], ["Ga", 0.8414, 0.1668, 0.9996], ["N", 0.1755, 0.6675, 0.013], ["N", 0.3391, 0.9991, 0.0148], ["N", 0.1724, 0.1639, 0.0115], ["N", 0.3401, 0.4967, 0.0135], ["N", 0.5033, 0.8283, 0.0155], ["N", 0.506, 0.3325, 0.0137], ["N", 0.673, 0.6656, 0.0137], ["N", 0.8375, 0.9991, 0.0157], ["N", 0.6698, 0.1632, 0.0128], ["N", 0.8396, 0.4944, 0.0147], ["N", 0.0031, 0.8297, 0.0153], ["N", 0.0078, 0.3308, 0.0147], ["Ga", 0.1683, 0.6669, 0.0563], ["Ga", 0.3344, 0.0005, 0.0569], ["Ga", 0.1679, 0.1673, 0.0557], ["Ga", 0.3342, 0.4996, 0.0559], ["Ga", 0.4998, 0.8324, 0.0573], ["Ga", 0.501, 0.3337, 0.0563], ["Ga", 0.667, 0.6663, 0.0566], ["Ga", 0.8337, 0.0004, 0.0573], ["Ga", 0.6673, 0.1664, 0.056], ["Ga", 0.834, 0.4987, 0.057], ["Ga", 0.0002, 0.8331, 0.0573], ["Ga", 0.0012, 0.3325, 0.0567], ["N", 0.0, 0.5, 0.0705], ["N", 0.1667, 0.8333, 0.0705], ["N", 0.0, 0.0, 0.0705], ["N", 0.1667, 0.3333, 0.0705], ["N", 0.3333, 0.6667, 0.0705], ["N", 0.3333, 0.1667, 0.0705], ["N", 0.5, 0.5, 0.0705], ["N", 0.6667, 0.8333, 0.0705], ["N", 0.5, 0.0, 0.0705], ["N", 0.6667, 0.3333, 0.0705], ["N", 0.8333, 0.6667, 0.0705], ["N", 0.8333, 0.1667, 0.0705], ["Ga", 0.0, 0.5, 0.1131], ["Ga", 0.1667, 0.8333, 0.1131], ["Ga", 0.0, 0.0, 0.1131], ["Ga", 0.1667, 0.3333, 0.1131], ["Ga", 0.3333, 0.6667, 0.1131], ["Ga", 0.3333, 0.1667, 0.1131], ["Ga", 0.5, 0.5, 0.1131], ["Ga", 0.6667, 0.8333, 0.1131], ["Ga", 0.5, 0.0, 0.1131], ["Ga", 0.6667, 0.3333, 0.1131], ["Ga", 0.8333, 0.6667, 0.1131], ["Ga", 0.8333, 0.1667, 0.1131], ["N", 0.1667, 0.6667, 0.127], ["N", 0.3333, 1.0, 0.127], ["N", 0.1667, 0.1667, 0.127], ["N", 0.3333, 0.5, 0.127], ["N", 0.5, 0.8333, 0.127], ["N", 0.5, 0.3333, 0.127], ["N", 0.6667, 0.6667, 0.127], ["N", 0.8333, 1.0, 0.127], ["N", 0.6667, 0.1667, 0.127], ["N", 0.8333, 0.5, 0.127], ["N", 0.0, 0.8333, 0.127], ["N", 1.0, 0.3333, 0.127], ["Ga", 0.1667, 0.6667, 0.1696], ["Ga", 0.3333, 1.0, 0.1696], ["Ga", 0.1667, 0.1667, 0.1696], ["Ga", 0.3333, 0.5, 0.1696], ["Ga", 0.5, 0.8333, 0.1696], ["Ga", 0.5, 0.3333, 0.1696], ["Ga", 0.6667, 0.6667, 0.1696], ["Ga", 0.8333, 1.0, 0.1696], ["Ga", 0.6667, 0.1667, 0.1696], ["Ga", 0.8333, 0.5, 0.1696], ["Ga", 0.0, 0.8333, 0.1696], ["Ga", 1.0, 0.3333, 0.1696], ["N", 0.0, 0.5, 0.1836], ["N", 0.1667, 0.8333, 0.1836], ["N", 0.0, 0.0, 0.1836], ["N", 0.1667, 0.3333, 0.1836], ["N", 0.3333, 0.6667, 0.1836], ["N", 0.3333, 0.1667, 0.1836], ["N", 0.5, 0.5, 0.1836], ["N", 0.6667, 0.8333, 0.1836], ["N", 0.5, 0.0, 0.1836], ["N", 0.6667, 0.3333, 0.1836], ["N", 0.8333, 0.6667, 0.1836], ["N", 0.8333, 0.1667, 0.1836], ["Ga", 0.0, 0.5, 0.2262], ["Ga", 0.1667, 0.8333, 0.2262], ["Ga", 0.0, 0.0, 0.2262], ["Ga", 0.1667, 0.3333, 0.2262], ["Ga", 0.3333, 0.6667, 0.2262], ["Ga", 0.3333, 0.1667, 0.2262], ["Ga", 0.5, 0.5, 0.2262], ["Ga", 0.6667, 0.8333, 0.2262], ["Ga", 0.5, 0.0, 0.2262], ["Ga", 0.6667, 0.3333, 0.2262], ["Ga", 0.8333, 0.6667, 0.2262], ["Ga", 0.8333, 0.1667, 0.2262], ["N", 0.1667, 0.6667, 0.2401], ["N", 0.3333, 1.0, 0.2401], ["N", 0.1667, 0.1667, 0.2401], ["N", 0.3333, 0.5, 0.2401], ["N", 0.5, 0.8333, 0.2401], ["N", 0.5, 0.3333, 0.2401], ["N", 0.6667, 0.6667, 0.2401], ["N", 0.8333, 1.0, 0.2401], ["N", 0.6667, 0.1667, 0.2401], ["N", 0.8333, 0.5, 0.2401], ["N", 0.0, 0.8333, 0.2401], ["N", 1.0, 0.3333, 0.2401], ["H", 0.3333, 1.0, 0.2623], ["H", 0.1667, 0.1667, 0.2623], ["H", 0.3333, 0.5, 0.2623], ["H", 0.5, 0.8333, 0.2623], ["H", 0.6667, 0.6667, 0.2623], ["H", 0.6667, 0.1667, 0.2623], ["H", 0.8333, 0.5, 0.2623], ["H", 0.0, 0.8333, 0.2623], ["H", 1.0, 0.3333, 0.2623], ["Al", 0.323, 0.0966, 0.7963], ["Al", 0.7488, 0.9513, 0.7959], ["Al", 0.1963, 0.4888, 0.8706], ["O", 0.2736, 0.4056, 0.8535], ["O", 0.3369, 0.264, 0.8048], ["O", 0.9828, 0.9525, 0.6531], ["O", 0.3502, 0.2351, 0.7413], ["O", 0.1194, 0.6613, 0.8077], ["O", 0.3292, 0.9668, 0.7393], ["O", 0.3946, 0.1609, 0.9596], ["O", 0.8626, 0.1536, 0.9613], ["O", 0.4971, 0.5077, 0.6479], ["O", 0.6715, 0.0486, 0.8091], ["Al", 0.3095, 0.3147, 0.7698], ["Al", 0.8747, 0.7422, 0.7348], ["Al", 0.1838, 0.5337, 0.9406], ["Al", 0.1324, 0.8004, 0.8297], ["O", 0.7864, 0.775, 0.8706], ["O", 0.18, 0.3966, 0.7203], ["O", 0.8409, 0.0319, 0.7644], ["Al", 0.5701, 0.0898, 0.8977], ["O", 0.3227, 0.6748, 0.6469], ["Al", 0.0605, 0.3404, 0.7502], ["La", 0.2911, 0.0811, 0.8712], ["Al", 0.3383, 0.9833, 0.9467], ["O", 0.0138, 0.4863, 0.961], ["O", 0.194, 0.6829, 0.9245], ["O", 0.1191, 0.2421, 0.7699], ["Al", 0.6051, 0.4685, 0.7394], ["O", 0.4689, 0.4823, 0.7608], ["O", 0.8418, 0.975, 0.9111], ["O", 0.5485, 0.4937, 0.9599], ["O", 0.4865, 0.14, 0.7801], ["O", 0.6446, 0.3543, 0.6526], ["Al", 0.5215, 0.3215, 0.9411], ["Al", 0.0078, 0.0371, 0.7745], ["Al", 0.7103, 0.0349, 0.668], ["O", 0.1593, 0.0158, 0.7028], ["O", 0.0455, 0.999, 0.8624], ["O", 0.6856, 0.9486, 0.8571], ["O", 0.7139, 0.277, 0.8264], ["Al", 0.8275, 0.9948, 0.9485], ["O", 0.3644, 0.6544, 0.9588], ["O", 0.9488, 0.9414, 0.9625], ["O", 0.0938, 0.5171, 0.7582], ["O", 0.8559, 0.165, 0.6478], ["Al", 0.2527, 0.773, 0.893], ["O", 0.1722, 0.0291, 0.7743], ["O", 0.689, 0.8695, 0.6505], ["O", 0.3347, 0.5764, 0.7973], ["O", 0.8837, 0.516, 0.9099], ["Al", 0.4566, 0.1537, 0.7373], ["Al", 0.7796, 0.3128, 0.7333], ["O", 0.7833, 0.9832, 0.6973], ["O", 0.9684, 0.9157, 0.7458], ["O", 0.1657, 0.8142, 0.8673], ["O", 0.1694, 0.8311, 0.6519], ["O", 0.0458, 0.7482, 0.735], ["O", 0.4553, 0.9366, 0.9622], ["O", 0.0246, 0.53, 0.6489], ["O", 0.4655, 0.3089, 0.8576], ["O", 0.6023, 0.0168, 0.7432], ["Al", 0.6075, 0.3862, 0.8801], ["O", 0.5476, 0.5375, 0.8206], ["O", 0.2066, 0.3821, 0.6522], ["O", 0.6097, 0.7847, 0.7934], ["O", 0.8989, 0.4633, 0.7138], ["O", 0.694, 0.3607, 0.959], ["La", 0.4601, 0.8083, 0.8324], ["Al", 0.6857, 0.1206, 0.8473], ["Al", 0.9943, 0.9809, 0.8985], ["Al", 0.8668, 0.4939, 0.9472], ["O", 0.1415, 0.1273, 0.9136], ["O", 0.5546, 0.7158, 0.9139], ["Al", 0.2939, 0.584, 0.7182], ["La", 0.3241, 0.2792, 0.6933], ["Al", 0.3654, 0.5467, 0.6593], ["O", 0.3127, 0.6785, 0.8711], ["O", 0.7241, 0.196, 0.6934], ["O", 0.7526, 0.2207, 0.8817], ["Al", 0.6851, 0.8684, 0.8907], ["O", 0.5543, 0.2463, 0.9077], ["O", 0.9067, 0.965, 0.8096], ["O", 0.5711, 0.4618, 0.7016], ["O", 0.0256, 0.4537, 0.8611], ["O", 0.5605, 0.0456, 0.6521], ["O", 0.7798, 0.493, 0.8629], ["Al", 0.8149, 0.8491, 0.6737], ["O", 0.5916, 0.9521, 0.9127], ["O", 0.2614, 0.9794, 0.8247], ["Al", 0.8279, 0.649, 0.89], ["Al", 0.1498, 0.9415, 0.7384], ["O", 0.4112, 0.5851, 0.6945], ["Al", 0.7703, 0.0498, 0.7319], ["Al", 0.6511, 0.5206, 0.6682], ["O", 0.8022, 0.319, 0.7725], ["Al", 0.909, 0.871, 0.8412], ["O", 0.9649, 0.8087, 0.911], ["Al", 0.4286, 0.8942, 0.7539], ["Al", 0.5857, 0.1954, 0.6743], ["Al", 0.2155, 0.3036, 0.9241], ["Al", 0.2428, 0.6529, 0.7823], ["O", 0.398, 0.3691, 0.9194], ["O", 0.3712, 0.8402, 0.7898], ["O", 0.9018, 0.2376, 0.7308], ["O", 0.188, 0.3655, 0.9586], ["O", 0.8854, 0.6537, 0.9625], ["Al", 0.659, 0.1894, 0.7923], ["O", 0.1711, 0.6257, 0.699], ["O", 0.8032, 0.7371, 0.7011], ["Al", 0.1743, 0.6783, 0.6625], ["O", 0.3546, 0.9646, 0.9093], ["La", 0.9833, 0.3433, 0.6811], ["La", 0.8584, 0.5132, 0.8097], ["Al", 0.4015, 0.3928, 0.8348], ["Al", 0.5259, 0.5515, 0.9246], ["Al", 0.0499, 0.5981, 0.7285], ["O", 0.6217, 0.3144, 0.7382], ["O", 0.1688, 0.8844, 0.9621], ["O", 0.7857, 0.665, 0.6496], ["Al", 0.5053, 0.6038, 0.7907], ["O", 0.6642, 0.8595, 0.9626], ["O", 0.761, 0.5972, 0.7559], ["Al", 0.8742, 0.4067, 0.8796], ["O", 0.6527, 0.5333, 0.9042], ["O", 0.1826, 0.434, 0.9085], ["O", 0.5078, 0.0426, 0.8609], ["O", 0.2771, 0.1286, 0.6498], ["O", 0.452, 0.1618, 0.6973], ["Al", 0.5093, 0.8196, 0.9414], ["Al", 0.1467, 0.9727, 0.6667], ["O", 0.953, 0.75, 0.8269], ["O", 0.3447, 0.7117, 0.7447], ["Al", 0.9978, 0.821, 0.9483]]}, "structure_after_r2scan": {"lattice_angstrom": [[9.567, 5.524, 0.0], [-9.567, 5.524, 0.0], [0.0, 0.0, 45.934]], "sites_fractional": [["Ga", 0.9969, 0.5027, 0.609], ["Ga", 0.1653, 0.8366, 0.6095], ["Ga", 0.9928, 0.997, 0.6121], ["Ga", 0.1686, 0.3387, 0.6123], ["Ga", 0.3317, 0.6735, 0.6067], ["Ga", 0.3259, 0.1648, 0.6113], ["Ga", 0.5036, 0.5054, 0.6092], ["Ga", 0.6678, 0.8353, 0.611], ["Ga", 0.5045, 0.0044, 0.6115], ["Ga", 0.6617, 0.3321, 0.6125], ["Ga", 0.8274, 0.663, 0.6118], ["Ga", 0.8351, 0.169, 0.6082], ["N", 0.1637, 0.6712, 0.5953], ["N", 0.3354, 0.0018, 0.5975], ["N", 0.1591, 0.1671, 0.5977], ["N", 0.3339, 0.5044, 0.5964], ["N", 0.5027, 0.8381, 0.5967], ["N", 0.4938, 0.3325, 0.5975], ["N", 0.6669, 0.6713, 0.5958], ["N", 0.833, 0.9999, 0.596], ["N", 0.6674, 0.17, 0.5962], ["N", 0.8278, 0.4977, 0.5968], ["N", 0.9968, 0.8325, 0.5974], ["N", 0.0035, 0.3383, 0.5968], ["Ga", 0.1657, 0.6674, 0.5533], ["Ga", 0.3343, 0.0005, 0.5546], ["Ga", 0.165, 0.1667, 0.555], ["Ga", 0.3332, 0.4995, 0.5541], ["Ga", 0.5018, 0.8352, 0.5542], ["Ga", 0.4993, 0.3329, 0.5548], ["Ga", 0.6671, 0.6678, 0.554], ["Ga", 0.8337, 0.9995, 0.5541], ["Ga", 0.6665, 0.1676, 0.5543], ["Ga", 0.8317, 0.4994, 0.5546], ["Ga", 0.9989, 0.833, 0.5547], ["Ga", 0.0013, 0.3341, 0.5543], ["N", 0.0, 0.5, 0.5403], ["N", 0.1667, 0.8333, 0.5403], ["N", 0.0, 0.0, 0.5403], ["N", 0.1667, 0.3333, 0.5403], ["N", 0.3333, 0.6667, 0.5403], ["N", 0.3333, 0.1667, 0.5403], ["N", 0.5, 0.5, 0.5403], ["N", 0.6667, 0.8333, 0.5403], ["N", 0.5, 0.0, 0.5403], ["N", 0.6667, 0.3333, 0.5403], ["N", 0.8333, 0.6667, 0.5403], ["N", 0.8333, 0.1667, 0.5403], ["Ga", 0.0, 0.5, 0.4977], ["Ga", 0.1667, 0.8333, 0.4977], ["Ga", 0.0, 0.0, 0.4977], ["Ga", 0.1667, 0.3333, 0.4977], ["Ga", 0.3333, 0.6667, 0.4977], ["Ga", 0.3333, 0.1667, 0.4977], ["Ga", 0.5, 0.5, 0.4977], ["Ga", 0.6667, 0.8333, 0.4977], ["Ga", 0.5, 0.0, 0.4977], ["Ga", 0.6667, 0.3333, 0.4977], ["Ga", 0.8333, 0.6667, 0.4977], ["Ga", 0.8333, 0.1667, 0.4977], ["N", 0.1667, 0.6667, 0.4838], ["N", 0.3333, 1.0, 0.4838], ["N", 0.1667, 0.1667, 0.4838], ["N", 0.3333, 0.5, 0.4838], ["N", 0.5, 0.8333, 0.4838], ["N", 0.5, 0.3333, 0.4838], ["N", 0.6667, 0.6667, 0.4838], ["N", 0.8333, 1.0, 0.4838], ["N", 0.6667, 0.1667, 0.4838], ["N", 0.8333, 0.5, 0.4838], ["N", 0.0, 0.8333, 0.4838], ["N", 1.0, 0.3333, 0.4838], ["Ga", 0.1667, 0.6667, 0.4412], ["Ga", 0.3333, 1.0, 0.4412], ["Ga", 0.1667, 0.1667, 0.4412], ["Ga", 0.3333, 0.5, 0.4412], ["Ga", 0.5, 0.8333, 0.4412], ["Ga", 0.5, 0.3333, 0.4412], ["Ga", 0.6667, 0.6667, 0.4412], ["Ga", 0.8333, 1.0, 0.4412], ["Ga", 0.6667, 0.1667, 0.4412], ["Ga", 0.8333, 0.5, 0.4412], ["Ga", 0.0, 0.8333, 0.4412], ["Ga", 1.0, 0.3333, 0.4412], ["N", 0.0, 0.5, 0.4273], ["N", 0.1667, 0.8333, 0.4273], ["N", 0.0, 0.0, 0.4273], ["N", 0.1667, 0.3333, 0.4273], ["N", 0.3333, 0.6667, 0.4273], ["N", 0.3333, 0.1667, 0.4273], ["N", 0.5, 0.5, 0.4273], ["N", 0.6667, 0.8333, 0.4273], ["N", 0.5, 0.0, 0.4273], ["N", 0.6667, 0.3333, 0.4273], ["N", 0.8333, 0.6667, 0.4273], ["N", 0.8333, 0.1667, 0.4273], ["Ga", 0.0, 0.5, 0.3847], ["Ga", 0.1667, 0.8333, 0.3847], ["Ga", 0.0, 0.0, 0.3847], ["Ga", 0.1667, 0.3333, 0.3847], ["Ga", 0.3333, 0.6667, 0.3847], ["Ga", 0.3333, 0.1667, 0.3847], ["Ga", 0.5, 0.5, 0.3847], ["Ga", 0.6667, 0.8333, 0.3847], ["Ga", 0.5, 0.0, 0.3847], ["Ga", 0.6667, 0.3333, 0.3847], ["Ga", 0.8333, 0.6667, 0.3847], ["Ga", 0.8333, 0.1667, 0.3847], ["N", 0.1667, 0.6667, 0.3707], ["N", 0.3333, 1.0, 0.3707], ["N", 0.1667, 0.1667, 0.3707], ["N", 0.3333, 0.5, 0.3707], ["N", 0.5, 0.8333, 0.3707], ["N", 0.5, 0.3333, 0.3707], ["N", 0.6667, 0.6667, 0.3707], ["N", 0.8333, 1.0, 0.3707], ["N", 0.6667, 0.1667, 0.3707], ["N", 0.8333, 0.5, 0.3707], ["N", 0.0, 0.8333, 0.3707], ["N", 1.0, 0.3333, 0.3707], ["H", 0.3333, 1.0, 0.3485], ["H", 0.1667, 0.1667, 0.3485], ["H", 0.3333, 0.5, 0.3485], ["H", 0.5, 0.8333, 0.3485], ["H", 0.6667, 0.6667, 0.3485], ["H", 0.6667, 0.1667, 0.3485], ["H", 0.8333, 0.5, 0.3485], ["H", 0.0, 0.8333, 0.3485], ["H", 1.0, 0.3333, 0.3485], ["Ga", 0.0038, 0.4957, 0.0012], ["Ga", 0.1664, 0.8344, 0.0017], ["Ga", 0.9951, 0.9946, 0.0014], ["Ga", 0.1677, 0.3332, 0.9981], ["Ga", 0.3385, 0.6643, 0.9993], ["Ga", 0.3384, 0.165, 0.0001], ["Ga", 0.5036, 0.4999, 0.9992], ["Ga", 0.6666, 0.834, 0.0021], ["Ga", 0.498, 0.992, 0.0006], ["Ga", 0.6681, 0.3316, 0.9997], ["Ga", 0.8347, 0.6613, 0.0019], ["Ga", 0.8374, 0.1676, 0.9997], ["N", 0.1706, 0.6675, 0.0129], ["N", 0.3345, 0.9988, 0.0149], ["N", 0.1679, 0.1638, 0.0117], ["N", 0.3364, 0.4975, 0.0137], ["N", 0.4986, 0.8287, 0.0154], ["N", 0.5023, 0.3328, 0.0139], ["N", 0.6696, 0.6666, 0.0137], ["N", 0.8334, 0.9993, 0.0156], ["N", 0.6653, 0.1631, 0.0127], ["N", 0.8354, 0.495, 0.0147], ["N", 0.9992, 0.8303, 0.0154], ["N", 0.0038, 0.3315, 0.0148], ["Ga", 0.1677, 0.6669, 0.0561], ["Ga", 0.3338, 0.0003, 0.0569], ["Ga", 0.167, 0.1671, 0.0556], ["Ga", 0.3337, 0.4996, 0.0559], ["Ga", 0.4993, 0.8325, 0.0571], ["Ga", 0.5006, 0.3336, 0.0563], ["Ga", 0.6667, 0.6666, 0.0564], ["Ga", 0.8333, 0.0003, 0.0571], ["Ga", 0.6666, 0.1663, 0.0558], ["Ga", 0.8335, 0.4989, 0.0569], ["Ga", 0.9998, 0.8332, 0.0572], ["Ga", 0.0007, 0.3326, 0.0566], ["N", 0.0, 0.5, 0.0705], ["N", 0.1667, 0.8333, 0.0705], ["N", 0.0, 0.0, 0.0705], ["N", 0.1667, 0.3333, 0.0705], ["N", 0.3333, 0.6667, 0.0705], ["N", 0.3333, 0.1667, 0.0705], ["N", 0.5, 0.5, 0.0705], ["N", 0.6667, 0.8333, 0.0705], ["N", 0.5, 0.0, 0.0705], ["N", 0.6667, 0.3333, 0.0705], ["N", 0.8333, 0.6667, 0.0705], ["N", 0.8333, 0.1667, 0.0705], ["Ga", 0.0, 0.5, 0.1131], ["Ga", 0.1667, 0.8333, 0.1131], ["Ga", 0.0, 0.0, 0.1131], ["Ga", 0.1667, 0.3333, 0.1131], ["Ga", 0.3333, 0.6667, 0.1131], ["Ga", 0.3333, 0.1667, 0.1131], ["Ga", 0.5, 0.5, 0.1131], ["Ga", 0.6667, 0.8333, 0.1131], ["Ga", 0.5, 0.0, 0.1131], ["Ga", 0.6667, 0.3333, 0.1131], ["Ga", 0.8333, 0.6667, 0.1131], ["Ga", 0.8333, 0.1667, 0.1131], ["N", 0.1667, 0.6667, 0.127], ["N", 0.3333, 1.0, 0.127], ["N", 0.1667, 0.1667, 0.127], ["N", 0.3333, 0.5, 0.127], ["N", 0.5, 0.8333, 0.127], ["N", 0.5, 0.3333, 0.127], ["N", 0.6667, 0.6667, 0.127], ["N", 0.8333, 1.0, 0.127], ["N", 0.6667, 0.1667, 0.127], ["N", 0.8333, 0.5, 0.127], ["N", 0.0, 0.8333, 0.127], ["N", 1.0, 0.3333, 0.127], ["Ga", 0.1667, 0.6667, 0.1696], ["Ga", 0.3333, 1.0, 0.1696], ["Ga", 0.1667, 0.1667, 0.1696], ["Ga", 0.3333, 0.5, 0.1696], ["Ga", 0.5, 0.8333, 0.1696], ["Ga", 0.5, 0.3333, 0.1696], ["Ga", 0.6667, 0.6667, 0.1696], ["Ga", 0.8333, 1.0, 0.1696], ["Ga", 0.6667, 0.1667, 0.1696], ["Ga", 0.8333, 0.5, 0.1696], ["Ga", 0.0, 0.8333, 0.1696], ["Ga", 1.0, 0.3333, 0.1696], ["N", 0.0, 0.5, 0.1836], ["N", 0.1667, 0.8333, 0.1836], ["N", 0.0, 0.0, 0.1836], ["N", 0.1667, 0.3333, 0.1836], ["N", 0.3333, 0.6667, 0.1836], ["N", 0.3333, 0.1667, 0.1836], ["N", 0.5, 0.5, 0.1836], ["N", 0.6667, 0.8333, 0.1836], ["N", 0.5, 0.0, 0.1836], ["N", 0.6667, 0.3333, 0.1836], ["N", 0.8333, 0.6667, 0.1836], ["N", 0.8333, 0.1667, 0.1836], ["Ga", 0.0, 0.5, 0.2262], ["Ga", 0.1667, 0.8333, 0.2262], ["Ga", 0.0, 0.0, 0.2262], ["Ga", 0.1667, 0.3333, 0.2262], ["Ga", 0.3333, 0.6667, 0.2262], ["Ga", 0.3333, 0.1667, 0.2262], ["Ga", 0.5, 0.5, 0.2262], ["Ga", 0.6667, 0.8333, 0.2262], ["Ga", 0.5, 0.0, 0.2262], ["Ga", 0.6667, 0.3333, 0.2262], ["Ga", 0.8333, 0.6667, 0.2262], ["Ga", 0.8333, 0.1667, 0.2262], ["N", 0.1667, 0.6667, 0.2401], ["N", 0.3333, 1.0, 0.2401], ["N", 0.1667, 0.1667, 0.2401], ["N", 0.3333, 0.5, 0.2401], ["N", 0.5, 0.8333, 0.2401], ["N", 0.5, 0.3333, 0.2401], ["N", 0.6667, 0.6667, 0.2401], ["N", 0.8333, 1.0, 0.2401], ["N", 0.6667, 0.1667, 0.2401], ["N", 0.8333, 0.5, 0.2401], ["N", 0.0, 0.8333, 0.2401], ["N", 1.0, 0.3333, 0.2401], ["H", 0.3333, 1.0, 0.2623], ["H", 0.1667, 0.1667, 0.2623], ["H", 0.3333, 0.5, 0.2623], ["H", 0.5, 0.8333, 0.2623], ["H", 0.6667, 0.6667, 0.2623], ["H", 0.6667, 0.1667, 0.2623], ["H", 0.8333, 0.5, 0.2623], ["H", 0.0, 0.8333, 0.2623], ["H", 1.0, 0.3333, 0.2623], ["Al", 0.292, 0.0889, 0.795], ["Al", 0.7206, 0.9541, 0.7937], ["Al", 0.1875, 0.4924, 0.8713], ["O", 0.2738, 0.4208, 0.8532], ["O", 0.3106, 0.2587, 0.8044], ["O", 0.977, 0.9536, 0.6532], ["O", 0.3515, 0.247, 0.7404], ["O", 0.0891, 0.6595, 0.8075], ["O", 0.2957, 0.9589, 0.7406], ["O", 0.386, 0.1619, 0.9602], ["O", 0.8532, 0.1542, 0.9613], ["O", 0.5016, 0.5343, 0.6494], ["O", 0.6538, 0.058, 0.8085], ["Al", 0.2794, 0.3018, 0.7687], ["Al", 0.8397, 0.7312, 0.7342], ["Al", 0.1737, 0.5367, 0.9405], ["Al", 0.0982, 0.792, 0.8296], ["O", 0.7633, 0.7761, 0.8707], ["O", 0.1468, 0.391, 0.7188], ["O", 0.8053, 0.0303, 0.761], ["Al", 0.5527, 0.0898, 0.8976], ["O", 0.3133, 0.6741, 0.6474], ["Al", 0.0376, 0.3431, 0.75], ["La", 0.271, 0.0773, 0.8698], ["Al", 0.3266, 0.985, 0.9465], ["O", 0.0034, 0.4855, 0.9609], ["O", 0.1783, 0.6849, 0.9252], ["O", 0.0914, 0.2398, 0.7685], ["Al", 0.5567, 0.4459, 0.7397], ["O", 0.4284, 0.4794, 0.7604], ["O", 0.8243, 0.9755, 0.9111], ["O", 0.5375, 0.4942, 0.9601], ["O", 0.4603, 0.1383, 0.7806], ["O", 0.6302, 0.3139, 0.6512], ["Al", 0.5107, 0.3231, 0.9415], ["Al", 0.9737, 0.0363, 0.7721], ["Al", 0.6983, 0.0283, 0.6671], ["O", 0.1356, 0.0126, 0.7024], ["O", 0.0213, 0.0032, 0.8618], ["O", 0.6679, 0.9522, 0.8568], ["O", 0.6701, 0.2751, 0.8291], ["Al", 0.8162, 0.9952, 0.9484], ["O", 0.3526, 0.6553, 0.9588], ["O", 0.9372, 0.9406, 0.9625], ["O", 0.0741, 0.519, 0.7576], ["O", 0.8461, 0.1617, 0.6476], ["Al", 0.2312, 0.7724, 0.8932], ["O", 0.1467, 0.0402, 0.7715], ["O", 0.6889, 0.8681, 0.6511], ["O", 0.3133, 0.5819, 0.8002], ["O", 0.8694, 0.5177, 0.9097], ["Al", 0.4437, 0.1406, 0.737], ["Al", 0.775, 0.3512, 0.7404], ["O", 0.7842, 0.9932, 0.698], ["O", 0.9335, 0.9052, 0.7451], ["O", 0.1433, 0.8112, 0.867], ["O", 0.1603, 0.8283, 0.6519], ["O", 0.0144, 0.7455, 0.734], ["O", 0.4424, 0.9363, 0.9622], ["O", 0.0188, 0.5262, 0.6486], ["O", 0.4494, 0.311, 0.8578], ["O", 0.5624, 0.0186, 0.7419], ["Al", 0.5898, 0.3834, 0.8809], ["O", 0.5376, 0.5242, 0.8157], ["O", 0.2033, 0.3791, 0.6524], ["O", 0.5864, 0.7834, 0.794], ["O", 0.8781, 0.4754, 0.7143], ["O", 0.685, 0.3629, 0.9592], ["La", 0.4347, 0.8145, 0.8329], ["Al", 0.6649, 0.1231, 0.8474], ["Al", 0.977, 0.9839, 0.8982], ["Al", 0.8575, 0.4953, 0.9468], ["O", 0.1256, 0.127, 0.9137], ["O", 0.54, 0.7161, 0.9143], ["Al", 0.2713, 0.5774, 0.719], ["La", 0.317, 0.2758, 0.691], ["Al", 0.3541, 0.5474, 0.6604], ["O", 0.2979, 0.6826, 0.8722], ["O", 0.6982, 0.1579, 0.6931], ["O", 0.734, 0.2223, 0.8815], ["Al", 0.6675, 0.8693, 0.8903], ["O", 0.539, 0.2456, 0.9083], ["O", 0.8789, 0.9688, 0.8077], ["O", 0.5518, 0.4582, 0.7015], ["O", 0.0152, 0.4486, 0.8644], ["O", 0.5409, 0.0203, 0.6514], ["O", 0.7616, 0.4962, 0.8637], ["Al", 0.8216, 0.8788, 0.6764], ["O", 0.5742, 0.9525, 0.9126], ["O", 0.2251, 0.9728, 0.8234], ["Al", 0.8098, 0.6519, 0.8899], ["Al", 0.1199, 0.9377, 0.7378], ["O", 0.3916, 0.5789, 0.6961], ["Al", 0.7351, 0.0667, 0.7289], ["Al", 0.6532, 0.5771, 0.6749], ["O", 0.7757, 0.3446, 0.7782], ["Al", 0.8823, 0.8797, 0.8405], ["O", 0.9476, 0.8105, 0.9106], ["Al", 0.3963, 0.8854, 0.7541], ["Al", 0.5637, 0.1689, 0.674], ["Al", 0.204, 0.3036, 0.9246], ["Al", 0.2134, 0.6494, 0.7844], ["O", 0.3856, 0.367, 0.9203], ["O", 0.3432, 0.8385, 0.7901], ["O", 0.8678, 0.2535, 0.7344], ["O", 0.1777, 0.3645, 0.9591], ["O", 0.8777, 0.6552, 0.9625], ["Al", 0.6312, 0.1971, 0.7945], ["O", 0.1561, 0.629, 0.6993], ["O", 0.7669, 0.7301, 0.6989], ["Al", 0.1645, 0.6761, 0.6626], ["O", 0.3346, 0.9637, 0.9091], ["La", 0.9514, 0.3409, 0.6818], ["La", 0.772, 0.5202, 0.8103], ["Al", 0.387, 0.3902, 0.8335], ["Al", 0.51, 0.5511, 0.9248], ["Al", 0.0359, 0.605, 0.7281], ["O", 0.6029, 0.3089, 0.738], ["O", 0.158, 0.8868, 0.9623], ["O", 0.7879, 0.6439, 0.6498], ["Al", 0.477, 0.603, 0.7901], ["O", 0.6528, 0.8618, 0.9627], ["O", 0.7184, 0.5862, 0.7546], ["Al", 0.8601, 0.4084, 0.8794], ["O", 0.6367, 0.5331, 0.9047], ["O", 0.181, 0.4399, 0.9092], ["O", 0.4857, 0.0405, 0.8612], ["O", 0.2702, 0.1221, 0.6494], ["O", 0.4337, 0.144, 0.6975], ["Al", 0.4968, 0.8202, 0.9412], ["Al", 0.1393, 0.9692, 0.6666], ["O", 0.9219, 0.7539, 0.8271], ["O", 0.3232, 0.7058, 0.7455], ["Al", 0.9875, 0.822, 0.9476]]}, "definitions": "The barrier for holes is the channel's valence edge less the insulator's, and that for electrons is the insulator's conduction edge less the channel's. By our own rule, the glass's valence edge passes over one filled level for every 20 anions, which in oxides usually puts it 0.2 to 0.7 eV under the highest, and with nitrogen can put it further. Its conduction edge passes over up to as many empty levels that are spread over fewer than ten atoms.", "run_times": ["r²SCAN and HSE06 on the channel's crystal (4 atoms): 11 s on 16 vCPUs (Intel Xeon).", "melt, quench and vibrations of the glass with PET-MAD, 6 runs (120 atoms): 2,777 to 2,895 s each on 4 vCPUs (AMD EPYC).", "r²SCAN relaxation of the glass in the DFT code, 6 runs (120 atoms): 106 to 367 s each on 16 vCPUs (AMD EPYC, Intel Xeon).", "levels of the glass in the DFT code, once with HSE06 and twice with dielectric-dependent PBE0, 6 runs (120 atoms): 172 to 497 s each on 16 vCPUs (AMD EPYC, Intel Xeon).", "melt and quench of the insulator on the channel with PET-MAD, 10 runs (302 atoms): 1,543 to 2,186 s each on 16 vCPUs (AMD EPYC).", "r²SCAN relaxation of the stack in the DFT code, 10 runs (392 atoms): 462 to 1,140 s each on 16 vCPUs (AMD EPYC, Intel Xeon)."]}